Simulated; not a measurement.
{"formula": "TlCo3O6", "space_group": "C2/m", "property": "spin–orbit splittings at the band edges", "method": {"name": "r²SCAN with spin–orbit coupling", "program": "dft", "known_error": "In our tests on 11 semiconductors with no atom heavier than tellurium, r²SCAN's split-off energies were typically 5% under the measured ones (in Carrier and Wei, arXiv:cond-mat/0403409), while its gaps are usually too narrow, and its spin splittings have had only one test against measurement (Sakano et al., arXiv:1205.3005)."}, "notes": ["The bands, and so the gap, were made self-consistent with spin–orbit coupling, with no atom moved.", "The crystal has an inversion, which with time reversal keeps every level twofold, so no band's spins are split.", "Coordinates of k are in the reciprocal axes of the conventional cell.", "The remaining notes are on the crystal's structure and ground state.", "In a compound of low-spin Fe, Co or Ni without moments, the gap in r²SCAN+U can be too wide as well as too narrow."], "structure": {"cell": {"a": 4.865, "b": 8.405, "c": 5.675, "beta": 107.53}, "sites": [["Tl", "2a", 0, 0, 0], ["Co", "2d", 0, 0.5, 0.5], ["Co", "4h", 0, 0.1662, 0.5], ["O", "4i", 0.2221, 0, 0.6849], ["O", "8j", 0.2369, 0.3384, 0.6851]], "relaxed_in": "r²SCAN+U (U = 2.3 eV on Co)", "starting_structure": "a calculated one, made by putting other elements into a structure from the Materials Project or the Crystallography Open Database and relaxing it with the learned potential PET-OMat"}, "values": {"r²SCAN_gap_without_the_coupling_eV": 0.59, "r²SCAN_gap_with_the_coupling_eV": 0.6, "valence_top_at": "near k = (0.24, 0.49, 0.38)", "conduction_bottom_at": "near k = (0.25, 1, 0.25)", "valence_spin_splitting_meV": 0, "valence_spin_splitting_coefficient_α_eV_Å": 0, "conduction_spin_splitting_meV": 0, "conduction_spin_splitting_coefficient_α_eV_Å": 0}, "ground_state": {"method": "r²SCAN+U", "program": "dft", "energy_above_hull_meV_per_atom": 44, "magnetic_order": "none"}, "notes_on_the_results": {"notes": ["Without the coupling, neither edge is a threefold level that lies clear of the other bands, so no split-off energy is given."]}, "run_times": {"this_property": ["r²SCAN single point, 2 runs (10 atoms): 7 s (100 k-points) and 14 s (360 k-points) on 4 vCPUs (Intel Xeon).", "r²SCAN single point with band energies (10 atoms, 192 k-points, bands at 338 k-points): 8 s on 16 vCPUs (AMD EPYC).", "r²SCAN single point with band energies (10 atoms, 192 k-points, bands at 70 k-points): 14 s on 4 vCPUs (Intel Xeon).", "r²SCAN+SOC single point with band energies (10 atoms, 180 k-points, with a search for the band edges over many further k-points): 10 s on 16 vCPUs (AMD EPYC).", "Together these used 7.1 vCPU-minutes."]}}